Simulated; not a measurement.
{"formula": "Nb3Ir", "space_group": "Pm-3n", "property": "relaxed structure and formation energy", "method": {"name": "r²SCAN", "program": "our DFT code", "known_error": "On alloys and other crystals with few anions or none in our tests, it missed measured formation enthalpies by 0.05 eV per atom and volumes by 1.5% on average."}, "notes": ["A learned potential took the relaxation's first steps, and DFT finished it. No distortion of lower symmetry was looked for, except any that an order of spins or orbitals brings, so the crystal may be unstable against one.", "The values with spin–orbit coupling rest on a further run, with no atom moved. All the others leave it out. In our tests on six compounds, our DFT code and VASP differed by 0.01 eV per atom on average in the coupling's effect on the formation energy.", "The hull is built from a list of measured and predicted phases of these elements, in the same method. Most of those were relaxed by a learned potential and then loosely by DFT, which in a few left the potential's cell as it was.", "In our tests the cohesive energies of 22 transition metals missed by 0.4 eV per atom on average, and a compound carries its elements' errors in proportion.", "The states at the Fermi level are averaged over about 0.1 eV.", "The formation energy is relative to bcc Nb and fcc Ir."], "values": {"formation_energy_eV_per_atom": -0.487, "energy_above_hull_meV_per_atom": 0, "cohesive_energy_eV_per_atom": 7.09, "band_gap_eV": 0.0, "states_at_fermi_level_per_eV_per_atom": 0.54, "unenhanced_sommerfeld_coefficient_mJ_per_K2_per_mol_of_atoms": 1.26, "density_g_per_cm3": 11.46, "volume_Å3_per_atom": 17.06, "magnetic_order": "none", "formation_energy_with_spin_orbit_eV_per_atom": -0.499, "band_gap_with_spin_orbit_eV": 0.0, "states_at_fermi_level_with_spin_orbit_per_eV_per_atom": 0.55, "dimensions_of_bonding": 3, "is_polar": false, "nearest_neighbours_Å": {"Nb–Nb": 2.57, "Nb–Ir": 2.88}, "neighbours": {"Nb": "10 Nb (2 at 2.57 and 8 at 3.15 Å) and 4 Ir at 2.88 Å", "Ir": "12 Nb at 2.88 Å [icosahedron]"}, "lowest_mixture_of_other_formulas": [{"formula": "Nb5Ir", "space_group": "Cmmm", "share_of_atoms": 0.75, "formation_energy_eV_per_atom": -0.3, "structure_is_from": "Alexandria"}, {"formula": "NbIr", "space_group": "Cmcm", "share_of_atoms": 0.25, "formation_energy_eV_per_atom": -0.59}], "energy_above_that_mixture_meV_per_atom": -115}, "measured": ["Measured at an unlisted temperature: a = 5.131 Å (Geller et al., Journal of the American Chemical Society 77, 1502, 1955; COD 4124664). The relaxed volume is 1.1% larger.", "The measured Debye temperature is 409 K, from the specific heat, on an as-cast sample (quoted by Flükiger, thesis, 1987).", "The measured superconducting critical temperature is 1.7 K (quoted by Alekseevskii, Soviet Physics Uspekhi, 1968).", "Measured: band gap 0 eV (A15, a metal, no gap).", "Measured: density 11.52 g/cm³.", "Measured: volume 16.89 Å³/atom (diffraction).", "Measured: volume 16.92 Å³/atom (diffraction)."], "structure": {"cell": {"a": 5.149}, "sites": [["Nb", "6c", 0.25, 0, 0.5], ["Ir", "2a", 0, 0, 0]], "relaxed_in": "r²SCAN", "before_relaxation": {"source": "a measured one from the Crystallography Open Database", "space_group": "Pm-3n", "cell": {"a": 5.131}, "sites": [["Nb", "6c", 0.25, 0, 0.5], ["Ir", "2a", 0, 0, 0]]}}, "notes_on_the_results": {"notes": ["Learned potentials relaxed some other structures of this formula and put them higher, and DFT didn't calculate them. The nearest is in space group Fm-3m, and is estimated to lie about 130 meV per atom higher.", "The relaxed crystal is itself among the listed phases, one from the Materials Project, and the Materials Project or the COD lists a sample in its space group.", "No lower state came from starting with parallel spins."]}, "run_times": {"relaxation_and_ground_state": ["Our DFT code, r²SCAN single point, 5 runs (8 atoms): from 4 s (256 k-points, light settings) to 22 s (256 k-points, spin-polarised, light settings) on 4 vCPUs (Intel Xeon), summing to 69 s.", "Our DFT code, r²SCAN relaxation (8 atoms, 7×7×7 k-mesh, 4 steps): 30 s on 4 vCPUs (Intel Xeon).", "Our DFT code, r²SCAN single point with band energies (8 atoms, 500 k-points, bands at 78 k-points): 24 s on 4 vCPUs (Intel Xeon).", "Our DFT code, r²SCAN single point with density of states (8 atoms, 128 k-points, 1,024-point k-mesh for the density of states): 14 s on 4 vCPUs (Intel Xeon).", "Our DFT code, r²SCAN+SOC single point with density of states (8 atoms, 128 k-points, 1,024-point k-mesh for the density of states): 38 s on 16 vCPUs (AMD EPYC).", "Together these used 19 vCPU-minutes."]}}